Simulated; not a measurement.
{"formula": "KTaO3", "space_group": "Pm-3m", "property": "the elastic constants, and the bulk, shear and Young's moduli, in HSE06+D3", "method": {"name": "small strains in HSE06, starting from the crystal as relaxed in HSE06+D3", "program": "dft", "run_in": "HSE06+D3", "as_run": ["The DFT code strained the relaxed crystal in HSE06+D3. Its stresses are corrected for a coarse k-mesh by runs of r²SCAN+rVV10."], "in_general": "The crystal is relaxed in HSE06, with D3 dispersion if its ground state is in HSE06+D3 or has layers, chains or molecules, and strained slightly along each independent direction, in its magnetic order. Each cell's atoms are relaxed on a coarse k-mesh, and r²SCAN's change of stress on a fine one corrects for that, except in magnetic, correlated or nearly gapless insulators. The moduli are Hill's means at 0 K. The DFT code relaxes the crystal and each strained cell's atoms, and gives the stresses. Our own scripts combine them and fit the constants."}, "notes": ["The DFT code strained the relaxed crystal in HSE06+D3. Its stresses are corrected for a coarse k-mesh by runs of r²SCAN+rVV10."], "values": {"bulk_modulus_in_HSE06+D3_in_GPa": 222, "shear_modulus_in_HSE06+D3_in_GPa": 142, "Young's_modulus_in_HSE06+D3_in_GPa": 352}, "structure": {"cell": {"a": 3.96}, "sites": [["K", "1a", 0, 0, 0], ["Ta", "1b", 0.5, 0.5, 0.5], ["O", "3c", 0, 0.5, 0.5]], "relaxed_in": "HSE06+D3", "starting_structure": "a measured one from the Crystallography Open Database"}, "notes_on_the_results": {"notes": ["Elastic constants in GPa (atoms relaxed under strains of about 1%): C₁₁ = 497, C₁₂ = 84.4, C₄₄ = 111.", "A polycrystal, by Hill's mean: bulk modulus 222 GPa, shear modulus 142 GPa, Young's modulus 352 GPa, Poisson's ratio 0.24.", "Held at the hybrid's lattice and not its own, and with its atoms relaxed, r²SCAN+rVV10 gives a bulk modulus of 229 GPa and a shear modulus of 142 GPa."]}, "run_times": {"this_calculation": ["r²SCAN+rVV10 relaxation in a fixed cell for the elastic constants, 3 runs (5 atoms, 250 k-points, 1 step): 4 to 6 s each on 4 vCPUs (AMD EPYC), summing to 15 s.", "HSE06+D3 relaxation in a fixed cell for the elastic constants, 2 runs (5 atoms, 5×5×5 k-mesh, 1 step): 8 to 21 s each on 16 vCPUs (Intel Xeon).", "r²SCAN+rVV10 single point for the elastic constants, 4 runs (5 atoms): from 4 s to 10 s (both of those: 5×5×5 k-mesh) on 4 vCPUs (Intel Xeon), summing to 24 s.", "Together these used 10 vCPU-minutes."]}}